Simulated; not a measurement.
{"formula": "CaLa4Ru", "space_group": "P2_1/m", "property": "Mössbauer parameters", "of": {"nucleus": "99Ru"}, "method": {"name": "r²SCAN", "program": "dft", "known_error": "In our tests its isomer shifts missed 11 measured ones by 0.06 mm/s on average, of a range of 1.9."}, "notes": ["The parameters are for atoms at rest. Velocities are for the γ ray of 89.4 keV. The coupling is eQVzz, for the excited level's tabulated quadrupole moment Q of +231 mb (Stone, IAEA, INDC(NDS)-0833, 2021).", "The hyperfine field rests on the calculated magnetic order, leaves out its orbital and dipolar parts, which can be as large, and isn't given as a value. In our tests on two oxides, with parallel spins, it was 0.9 and 2.9 times the measured one.", "The isomer shift is against Ru metal, from the density at the nucleus by a straight line that is fitted to the measured shifts of 11 sites. Four of those are complex ions, which we calculated in salts of our own choice. We haven't compared this nucleus's calculated couplings with measured ones.", "The gradients are those of the magnetic state, whose order, uneven filling of the orbitals or slight distortion can give a site a gradient or an asymmetry that the structure's symmetry forbids.", "Where the asymmetry is near 1, the signs and Vzz's axis say little."], "caution": "Some of these results are doubtful; see the notes after them.", "values": {"sites": {"Ru": {"isomer_shift_mm_per_s": 0.23, "quadrupole_coupling_mm_per_s": -0.48, "Vzz_1e21_V_per_m2": -6.19, "asymmetry": 0.88, "Vzz_axis": "along b", "contact_hyperfine_field_T": null}}}, "structure": {"cell": {"a": 6.311, "b": 7.347, "c": 9.479, "beta": 102.75}, "sites": [["Ca", "2e", 0.2014, 0.25, 0.4411], ["La", "2e", 0.1142, 0.25, 0.0522], ["La", "2e", 0.7795, 0.25, 0.684], ["La", "4f", 0.3596, 0.5123, 0.8015], ["Ru", "2e", 0.6753, 0.25, 0.9505]], "relaxed_in": "r²SCAN", "starting_structure": "a calculated one from the Alexandria database"}, "ground_state": {"method": "r²SCAN", "program": "dft", "energy_above_hull_meV_per_atom": 103, "magnetic_order": "ferromagnetic"}, "notes_on_the_results": {"notes": ["At Ru, a coarser mesh of k-points changes the quadrupole coupling by 0.03 mm/s.", "At Ru the calculation gives a contact hyperfine field of zero.", "By Löwdin's projections, Ru's d orbitals hold 7.48 electrons, and dxy + dx²−y² − (dxz + dyz)/2 − dz² is 0.00, with z along the axis of Vzz. These counts move charge from anions to cations, so they compare only between sites with like neighbours, and to about 0.03 electron. A positive imbalance makes Vzz more positive, but uneven p orbitals, which aren't counted, often outweigh it.", "The remaining notes are on the crystal's structure and ground state.", "DFT often gives a metal weak moments that the real one lacks, so this one's may not be real."]}, "run_times": {"this_property": ["r²SCAN single point with electric field gradients, 2 runs (12 atoms, spin-polarised): 7.1 min (420 k-points) and 26 min (216 k-points) on 16 vCPUs.", "r²SCAN single point, 2 runs (12 atoms, 216 k-points, spin-polarised): 4.8 to 9.1 min each on 16 vCPUs (AMD EPYC).", "Together these used 13 vCPU-hours."]}}